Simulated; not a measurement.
{"formula": "Gd4B4O11F2", "space_group": "C2/c", "property": "dielectric response", "method": {"name": "r²SCAN finite displacements for the vibrations and the Born charges, by forces and Berry phases, and HSE06 perturbation theory for the electronic permittivity, at 0 K, in its magnetic order", "program": "dft", "known_error": "In our tests of this method on magnetic insulators in which HSE06 gave a value, most of them with a U, the electronic permittivity was typically 5% from the measured one (12 crystals, whose mean errors reached 10%), and the static one typically 7% (15, many measured at room temperature, whose mean errors reached 21%)."}, "notes": ["Perturbation theory here doesn't take r²SCAN with spin, so the electronic permittivity is HSE06's, on the same structure.", "The indices and the reflectance, at normal incidence, hold well below the gap and above the vibrations, and the polarisability is by Clausius and Mossotti's relation. A single permittivity is a mean over directions, and the single index and the reflectance follow from the mean electronic permittivity. The principal indices are listed lowest first, and the birefringence is their spread.", "Tensors have x along a and y in the plane of a and b, and a Born tensor is that of the atom at its site's listed position, with a row for each direction of the field. An element's sites are numbered in the structure's order.", "The listed frequencies are harmonic, at Γ and transverse, with each degenerate set given once. Stability away from Γ wasn't calculated.", "The remaining notes are on the crystal's structure and ground state.", "The gap in r²SCAN is typically 20 to 30% too narrow, by our tests.", "r²SCAN can choose the wrong magnetic order, or give one to a crystal that really has none."], "caution": "The crystal's structure or ground state is in some doubt; see the notes after the results.", "structure": {"cell": {"a": 13.598, "b": 4.638, "c": 13.734, "beta": 91.19}, "sites": [["Gd", "8f", 0.0591, 0.0208, 0.3705], ["Gd", "8f", 0.2202, 0.0181, 0.13], ["B", "8f", 0.0931, 0.4767, 0.214], ["B", "8f", 0.0955, 0.454, 0.5247], ["O", "4e", 0, 0.3467, 0.25], ["O", "8f", 0.0796, 0.1648, 0.535], ["O", "8f", 0.0877, 0.3686, 0.1057], ["O", "8f", 0.0989, 0.2206, 0.7246], ["O", "8f", 0.1144, 0.4402, 0.9343], ["O", "8f", 0.1742, 0.3153, 0.257], ["F", "8f", 0.2305, 0.0247, 0.4232]], "relaxed_in": "r²SCAN", "starting_structure": "a calculated one from the Materials Project"}, "values": {"static_permittivity": 16.3, "electronic_permittivity": 3.44, "ionic_permittivity": 12.8, "refractive_index": 1.86, "principal_refractive_indices": [1.837, 1.853, 1.878], "birefringence": 0.041, "reflectance_below_the_gap": 0.09, "electronic_polarisability_Å3_per_formula_unit": 23.2, "static_permittivity_tensor": [[18.8, 0, 0.2], [0, 13.9, 0], [0.2, 0, 16.1]], "electronic_permittivity_tensor": [[3.37, 0, -0.02], [0, 3.43, 0], [-0.02, 0, 3.52]], "born_charges_e": [{"site": "Gd1", "mean": 4.03, "tensor": [[3.81, 0.01, -0.02], [0.02, 3.95, 0], [-0.06, -0.05, 4.32]]}, {"site": "Gd2", "mean": 3.95, "tensor": [[4.32, -0.16, 0.02], [-0.21, 3.74, 0.03], [0.02, 0.03, 3.8]]}, {"site": "B1", "mean": 2.53, "tensor": [[2.47, -0.05, 0.03], [0.07, 2.85, -0.09], [0.05, 0.05, 2.28]]}, {"site": "B2", "mean": 2.33, "tensor": [[1.16, 0.29, -0.32], [0.21, 2.72, 0.11], [-0.34, 0.08, 3.1]]}, {"site": "O1", "mean": -2.11, "tensor": [[-2.62, 0, 0.21], [0, -1.88, 0], [0.25, 0, -1.82]]}, {"site": "O2", "mean": -2.05, "tensor": [[-1.63, -0.21, -0.04], [-0.22, -2.33, 0.13], [-0.11, 0.16, -2.19]]}, {"site": "O3", "mean": -1.99, "tensor": [[-1.46, 0.04, 0.06], [-0.02, -1.89, 0.43], [0, 0.38, -2.63]]}, {"site": "O4", "mean": -2.11, "tensor": [[-1.79, 0.09, 0.24], [0.08, -2.59, 0.19], [0.2, 0.21, -1.97]]}, {"site": "O5", "mean": -2.06, "tensor": [[-1.71, 0, 0.33], [-0.01, -2.03, -0.41], [0.42, -0.45, -2.42]]}, {"site": "O6", "mean": -2.13, "tensor": [[-2.26, 0.16, -0.31], [0.15, -1.94, -0.26], [-0.28, -0.21, -2.17]]}, {"site": "F", "mean": -1.44, "tensor": [[-1.6, -0.02, -0.1], [-0.02, -1.53, 0.01], [-0.05, 0.05, -1.2]]}], "infrared_active_frequencies_cm-1": [61, 70, 94, 112, 114, 120, 138, 139, 158, 159, 171, 171, 188, 201, 222, 224, 239, 242, 252, 265, 281, 293, 316, 325, 325, 336, 339, 349, 363, 379, 390, 415, 424, 453, 454, 472, 524, 593, 616, 632, 659, 662, 681, 685, 697, 704, 738, 758, 824, 885, 892, 953, 974, 1005, 1072, 1096, 1268, 1272, 1333, 1391], "permittivity_that_each_adds": [0.04, 1.05, 1.19, 0.3, 0.01, 0.17, 1.98, 0.02, 0.26, 0.89, 0.22, 1.48, 0.11, 1.56, 0.81, 0.05, 0.0, 0.42, 0.45, 0.13, 0.17, 0.1, 0.01, 0.03, 0.01, 0.12, 0.04, 0.0, 0.0, 0.02, 0.0, 0.01, 0.02, 0.01, 0.01, 0.02, 0.01, 0.03, 0.0, 0.06, 0.0, 0.04, 0.0, 0.04, 0.0, 0.09, 0.19, 0.01, 0.0, 0.18, 0.09, 0.0, 0.01, 0.0, 0.0, 0.12, 0.01, 0.14, 0.09, 0.0], "other_optical_frequencies_cm-1": [65, 73, 79, 82, 83, 108, 112, 118, 132, 132, 151, 152, 175, 178, 196, 210, 216, 226, 231, 244, 253, 270, 275, 281, 291, 300, 308, 330, 336, 341, 362, 365, 380, 388, 411, 414, 437, 448, 453, 524, 600, 609, 636, 653, 661, 675, 693, 740, 760, 771, 782, 808, 891, 936, 964, 980, 1009, 1073, 1095, 1260, 1260, 1297, 1297], "highest_polar_longitudinal_frequency_cm-1": 1402}, "ground_state": {"method": "r²SCAN", "program": "dft", "energy_above_hull_meV_per_atom": 16, "magnetic_order": "antiferromagnetic", "kind_of_order_is_decided_in_this_method": false}, "notes_on_the_results": {"notes": ["Of the 12.8 that the ions add to the mean permittivity, 1.98 comes from the vibration at 138 cm⁻¹ (kinetic energy 39% F, 33% Gd and 25% O), 1.56 from that at 201 cm⁻¹ (46% Gd and 38% O) and 1.48 from that at 171 cm⁻¹ (54% F, 28% O and 16% Gd). The lowest vibration that adds 0.1 or more is at 70 cm⁻¹ (77% Gd and 16% O), and adds 1.05. The polar vibrations' mean frequency, weighted by what each adds and taken over inverse squares, is 137 cm⁻¹.", "The lowest optical vibration's kinetic energy is 89% Gd, and the highest one's 72% B and 28% O.", "The structure's symmetry forbids piezoelectricity.", "For comparison, the crystal was relaxed again and calculated wholly in PBEsol. Its volume there is 1.4% smaller. Its gap on the k-mesh is then 3.26 eV. That gives a mean electronic permittivity of 4.01 and a static one of 17.9, with the lowest vibration at 59 cm⁻¹. That relaxation, and any run in PBEsol with phonons or Berry phases, count in this record's times, but not in its values.", "The remaining notes are on the crystal's structure and ground state.", "The magnetic order is undecided, since the lowest states are too close to rank with confidence.", "The gap depends on the order: in r²SCAN and on the same k-points, another state, with a net moment of 7.0 μB per formula unit, has a gap that is 0.06 eV narrower."]}, "run_times": {"this_property": ["r²SCAN finite-difference Γ-point phonons with their ground state (42 atoms, 24 k-points, spin-polarised): 2.0 h on 16 vCPUs (Intel Xeon).", "r²SCAN single point with Berry-phase polarisation, 64 runs (42 atoms, 50 k-points, spin-polarised): 56 s to 4.1 min each on 16 vCPUs, summing to 1.9 h.", "HSE06 single point (42 atoms, 15 k-points, spin-polarised): 2.8 min on 16 vCPUs (Intel Xeon).", "HSE06 DFPT permittivity and Born charges with their ground state (42 atoms, 15 k-points, further k-points of its own for the field's response, spin-polarised): 31 min on 32 vCPUs (Intel Xeon).", "PBEsol single point, 2 runs (42 atoms, spin-polarised): 42 s (24 k-points) and 95 s (96 k-points) on 16 vCPUs (Intel Xeon).", "PBEsol relaxation (42 atoms, 24 k-points, spin-polarised, 8 steps): 71 s on 16 vCPUs (Intel Xeon).", "PBEsol single point with band energies, 2 runs (42 atoms, 96 k-points, spin-polarised): 2.3 min (bands at 76 k-points) and 3.0 min (bands at 49 k-points) on 16 vCPUs (Intel Xeon).", "PBEsol DFPT Γ-point phonons, permittivity and Born charges with their ground state (42 atoms, 24 k-points, further k-points of its own for the field's response, spin-polarised): 12 min on 16 vCPUs (Intel Xeon).", "Together these used 86 vCPU-hours."]}}